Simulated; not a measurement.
{"formula": "SrCo(PO4)2", "space_group": "C2/m", "property": "lattice thermal conductivity", "of": {"temperature_K": 300}, "method": {"name": "harmonic phonons by finite displacements in r²SCAN+U", "program": "Our DFT code for the forces and phonopy 4.13 for the interpolation, with our own scripts for the force constants and sums", "known_error": "In our tests of r²SCAN, 11 of 136 crystals with a measured structure had an imaginary mode, and in 7 crystals whose lowest mode was at 20i to 73i cm⁻¹, VASP's lay within 9 cm⁻¹ of it."}, "notes": ["Wavevectors q are in the reciprocal axes of the conventional cell.", "The remaining notes are on the crystal's structure and ground state.", "In our tests on oxides, the gap in r²SCAN with a U missed measured ones by 0.5 eV on average, and was about as often too wide as too narrow.", "r²SCAN+U can choose the wrong magnetic order, or give one to a crystal that really has none."], "caution": "Some of these results are doubtful; see the notes after them.", "values": {"conductivity_W_per_m_K": null}, "structure": {"cell": {"a": 7.699, "b": 5.089, "c": 7.319, "beta": 94.97}, "sites": [["Sr", "2a", 0, 0, 0], ["Co", "2c", 0, 0, 0.5], ["P", "4i", 0.3721, 0, 0.7037], ["O", "4i", 0.2349, 0, 0.5371], ["O", "4i", 0.3105, 0, 0.894], ["O", "8j", 0.0133, 0.2505, 0.3114]], "relaxed_in": "r²SCAN+U (U = 2.3 eV on Co)", "starting_structure": "a calculated one from the Alexandria database"}, "ground_state": {"method": "r²SCAN+U", "program": "our DFT code", "energy_above_hull_meV_per_atom": 88, "magnetic_order": "antiferromagnetic"}, "notes_on_the_results": {"notes": ["No conductivity was calculated, since the Boltzmann equation needs every phonon to be real.", "There are imaginary modes at 2 of the 6 wavevectors that were calculated. The lowest calculated mode is 42i cm⁻¹ at q = (1, 0, 1/2). It has 64% of its kinetic energy on Sr and 35% on O, and moves the atoms mostly along b. Sr moves furthest. So the crystal would distort at 0 K, unless zero-point motion prevents it. Heat can make such a structure stable, which harmonic phonons can't show."]}, "run_times": {"this_property": ["Our DFT code, r²SCAN+U single point, 101 runs (spin-polarised): from 28 s (24 atoms, 192 k-points) to 2.1 min (48 atoms, 96 k-points) on 16 vCPUs (AMD EPYC), summing to 2.2 h.", "Our DFT code, PBEsol+U single point, 8 runs (24 atoms, spin-polarised): from 9 s (24 k-points, light settings) to 31 s (36 k-points) on 4 vCPUs (AMD EPYC), summing to 2.1 min.", "Our DFT code, PBEsol+U single point, 2 runs (24 atoms, spin-polarised): 16 s (135 k-points) and 23 s (192 k-points) on 16 vCPUs (AMD EPYC).", "Our DFT code, PBEsol+U search for the lowest filling of the orbitals, 2 runs (24 atoms, 9 k-points, spin-polarised, light settings): 9 to 63 s each on 4 vCPUs (AMD EPYC).", "Our DFT code, PBEsol+U relaxation (24 atoms, 64 k-points, spin-polarised, 7 steps): 23 s on 16 vCPUs (AMD EPYC).", "Our DFT code, PBEsol+U single point with band energies, 2 runs (24 atoms, 135 k-points, spin-polarised): 20 s (bands at 23 k-points) and 51 s (bands at 143 k-points) on 16 vCPUs (AMD EPYC).", "Our DFT code, PBEsol+U DFPT permittivity and Born charges with their ground state (24 atoms, 135 k-points, further k-points of its own for the field's response, spin-polarised): 3.5 min on 16 vCPUs (AMD EPYC).", "phonopy, phonon spectrum and thermal properties from given force constants (12 atoms): 4 s on 4 vCPUs (AMD EPYC).", "phonopy, phonon density of states from given force constants (12 atoms): 3 s on 4 vCPUs (AMD EPYC).", "Together these used 37 vCPU-hours."]}}